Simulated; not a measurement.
{"formula": "MnHfCl6", "space_group": "R-3", "property": "magnetic ground state among collinear orders", "method": {"name": "r²SCAN+U+rVV10 (U = 1.7 eV on Mn)", "program": "dft", "known_error": "On oxides and halides with a U in our tests, it told rightly whether a magnet has a net moment or is an antiferromagnet in 158 of 184, missed measured ordered moments by 0.3 μB on average, and gave an order to 10 of 11 that really have none. Its competing phases and elements may have used any of our builds. Put on one zero, their energies agreed within 0.13 meV per atom in nine of ten, but about one magnetic run in fifty ended in another state."}, "notes": ["The moments are spins alone, and a site's is that within a sphere whose radius is about 0.4 of its atom's shortest bond.", "The values with spin–orbit coupling rest on a further run, with no atom moved and the spins started along c. All the others leave it out.", "In our tests on five chlorides and bromides, the gap in r²SCAN with a U was up to 1.5 eV too narrow."], "caution": "Some of these results are doubtful; see the notes after them.", "values": {"magnetic_order": "antiferromagnetic", "kind_of_order_is_decided_in_this_method": true, "net_moment_μB_per_formula_unit": 0.0, "site_moments_μB": {"Mn": [4.49, -4.49]}, "with_spin_orbit": {"sizes_of_spin_moments_μB": {"Mn": 4.49}}, "without_it_on_the_same_k_points": {"sizes_of_spin_moments_μB": {"Mn": 4.49}}, "list_of_orders": [{"order": "the ground state's order (spins opposed in none of the Mn–Mn pairs at 6.19 Å and all at 6.73 Å)", "energy_meV_per_magnetic_atom": -1.9}, {"order": "spins opposed in 2/3 of the Mn–Mn pairs at 6.19 Å and 1/3 at 6.73 Å", "energy_meV_per_magnetic_atom": -1.7}, {"order": "spins opposed in 2/3 of the Mn–Mn pairs at 6.19 Å and 2/3 at 6.73 Å", "energy_meV_per_magnetic_atom": -1.0}, {"order": "parallel spins", "energy_meV_per_magnetic_atom": 0}]}, "structure": {"cell": {"a": 6.195, "c": 17.097}, "sites": [["Mn", "3a", 0, 0, 0], ["Hf", "3b", 0, 0, 0.5], ["Cl", "18f", 0.0083, 0.3429, 0.2489]], "relaxed_in": "r²SCAN+U+rVV10 (U = 1.7 eV on Mn)", "starting_structure": "a calculated one from the Alexandria database"}, "ground_state": {"method": "r²SCAN+U+rVV10", "program": "dft", "energy_above_hull_meV_per_atom": 28}, "notes_on_the_results": {"notes": ["By their coarse meshes of k-points, the list's energies can be several meV off.", "The crystal lies 28 meV per atom above another structure of this formula, one built by analogy with a form of FeHfCl₆, in space group P-31c.", "Spins are parallel out to 6.19 Å, and opposed in all of the Mn–Mn pairs at 6.73 Å and in all at 9.15 Å. The spins form alternating (001) layers, 5.7 Å apart. With its spins parallel, the net moment is 5.00 μB per formula unit, which counts the spin outside the spheres too.", "This is the lowest state found from four collinear starts. The list's distances and energies, per Mn, are from rougher runs with fewer k-points, on the structure relaxed from parallel spins. With the full k-points, and relaxed only where that promised a gain, this state lies 1.9 meV per Mn below parallel spins. Relaxing this order promised next to no gain, so its structure is the one to which the parallel start relaxed."]}}